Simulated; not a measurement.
{"formula": "TiMnIrZn", "space_group": "F-43m", "property": "Mössbauer parameters", "of": {"nucleus": "193Ir"}, "method": {"name": "r²SCAN", "program": "dft", "known_error": "In our tests its isomer shifts missed 7 measured ones by 0.12 mm/s on average, of a range of 2.5, but none was in an alloy."}, "notes": ["The parameters are for atoms at rest. They are calculated with harder PAW data than usual. Velocities are for the γ ray of 73 keV.", "The hyperfine field rests on the calculated magnetic order, leaves out its orbital and dipolar parts, which can be as large, and isn't given as a value. It has hardly been tested at this nucleus, and may be several times off.", "The isomer shift is against Ir metal, from the density at the nucleus by a straight line that is fitted to the measured shifts of 7 sites. So few sites make the known error itself unsure, and five of them are complex ions, which we calculated in salts of our own choice.", "The values leave out spin–orbit coupling.", "The remaining notes are on the crystal's structure and ground state.", "r²SCAN can give a metal moments that are too large, or that the real one lacks, and can choose the wrong order."], "values": {"sites": {"Ir": {"isomer_shift_mm_per_s": 0.97, "quadrupole_splitting_mm_per_s": 0, "contact_hyperfine_field_T": null}}}, "structure": {"cell": {"a": 6.123}, "sites": [["Ti", "4a", 0, 0, 0], ["Mn", "4c", 0.25, 0.25, 0.25], ["Ir", "4d", 0.75, 0.75, 0.75], ["Zn", "4b", 0.5, 0.5, 0.5]], "relaxed_in": "r²SCAN", "starting_structure": "a calculated one from the Open Quantum Materials Database"}, "ground_state": {"method": "r²SCAN", "program": "dft", "energy_above_hull_meV_per_atom": 29, "magnetic_order": "ferromagnetic"}, "notes_on_the_results": {"notes": ["At Ir the calculation gives a contact hyperfine field of +75.9 T, counted as positive along the crystal's net spin moment.", "By Löwdin's projections, Ir's d orbitals hold 8.20 electrons. These counts move charge from anions to cations, so they compare only between sites with like neighbours, and to about 0.03 electron."]}, "run_times": {"this_property": ["r²SCAN single point with electric field gradients (4 atoms, 26×26×26 k-mesh, spin-polarised, 800 eV cutoff): 2.0 min on 16 vCPUs (AMD EPYC).", "r²SCAN single point with electric field gradients (4 atoms, 19×19×19 k-mesh, spin-polarised, 800 eV cutoff): 4.2 min on 4 vCPUs (Intel Xeon).", "r²SCAN single point (4 atoms, 15×15×15 k-mesh, spin-polarised): 52 s on 4 vCPUs (Intel Xeon).", "Together these used 53 vCPU-minutes."]}}